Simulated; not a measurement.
{"formula": "Ag2Au9Sn", "space_group": "P4/mmm", "property": "optical response and colour of a metal", "method": {"name": "r²SCAN", "program": "dft", "known_error": "In our tests on 21 metals, its reflectance near 633 nm missed the measured one by 4 percentage points in the median, but by 19 to 28 in copper, TiN and AuAl₂, and in an earlier test by 38 in VN."}, "notes": ["The spectrum is that of independent particles, without local fields or spin–orbit coupling. The free electrons' damping isn't calculated, but taken as 0.1 eV. The transitions between bands are smeared by 0.1 eV, and their lifetimes, which would smooth peaks and dips, are left out.", "A reflectance is a flat surface's at normal incidence, and the colour is that of its mirror reflection in daylight. They and ε are means over polarisations. The film is free-standing and has that mean ε, and the sunlight is AM1.5G. The sphere is far smaller than the wavelength, and a value for a range is a mean over photon energy.", "r²SCAN puts the filled d bands of Au too high, so any transitions from them begin too low, in a true metal by some tenths of an eV.", "The lowest plasmon is taken as the first energy at which ε₁ rises through zero with an ε₂ under 2, or under 5 if that zero is sharp."], "structure": {"cell": {"a": 4.168, "c": 12.398}, "sites": [["Ag", "2g", 0, 0, 0.3376], ["Au", "1c", 0.5, 0.5, 0], ["Au", "2e", 0, 0.5, 0.5], ["Au", "2h", 0.5, 0.5, 0.3376], ["Au", "4i", 0, 0.5, 0.1739], ["Sn", "1a", 0, 0, 0]], "relaxed_in": "r²SCAN", "starting_structure": "a calculated one from the Alexandria database"}, "values": {"unscreened_plasma_energy_of_free_electrons_eV": 6.83, "least_unscreened_plasma_energy_over_polarisations_eV": 6.59, "polarisation_of_plasmon_and_onset": "none, as they are those of the mean ε", "lowest_plasmon_eV": null, "interband_onset_eV": null, "reflectance_percent": {"450 nm": 54, "550 nm": 65, "633 nm": 75, "650 nm": 77}, "permittivity_at_633_nm": {"ε1": -12, "ε2": 8.4}, "interband_ε2": {"0.5 eV": 118, "0.75 eV": 46, "1 eV": 23, "1.25 eV": 13, "1.5 eV": 10, "2 eV": 8.0, "3 eV": 7.9, "5 eV": 4.8}, "plasmonic_quality_−ε1/ε2_at_633_nm": 1.5, "colour_CIELAB": {"L*": 85, "a*": 2, "b*": 9, "C*": 10}, "sunlight_absorbed_by_an_opaque_piece_percent": 23, "daylight_through_a_10_nm_film_percent": 37, "width_of_hyperbolic_range_eV": 0.0, "absorption_of_a_small_sphere_in_water_um2_per_um3": {"400 to 700 nm": 25, "700 to 1350 nm": 2.1}, "mean_interband_ε2_from_800_to_2500_nm": 33}, "ground_state": {"method": "r²SCAN", "program": "dft", "energy_above_hull_meV_per_atom": 36, "magnetic_order": "none"}, "notes_on_the_results": {"notes": ["The free electrons' plasma energy is 6.83 eV (6.9 across c and 6.6 along c). The mean ε₁ first rises through zero at 5.72 eV, but with an ε₂ of 4.4 that is too damped to count as a plasmon. With such a loss a zero counts only if its width is under a fifth of its energy, and this one's width is more than that energy. The mean ε has no plasmon up to 23 eV.", "The mean ε₂ of the transitions between bands is already over 1 at 0.3 eV, the lowest energy that is looked at, so no onset is given.", "The absorption of a small sphere of it in water has no strong, clear peak between 0.5 and 5 eV, but rises to 79 μm² per μm³ by 5 eV. The sphere's plasmon needs ε₁ near −3.5 and a small ε₂.", "From 7.47 eV to 7.64 eV, ε₁ is negative for one polarisation and positive for another. But to count as hyperbolic it has to be larger in size than ε₂ in both, and no such range is 0.05 eV wide. Within that stretch it comes nearest at 7.57 eV, where ε is 0.05 + 3.9i across c and −0.05 + 3.9i along c."]}, "run_times": {"this_property": ["r²SCAN single point with independent-particle optics (12 atoms, 288 k-points, 180 bands, k·p interpolation between the k-points): 2.7 min on 4 vCPUs (Intel Xeon)."]}}